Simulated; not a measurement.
{"material": "Immm V₃B₄(110) on Fm-3m Pt(110)", "family": "joints between two conductors", "design": {"substrate": "Pt", "film": "V3B4", "fit": 1}, "method": "One abrupt interface between two stoichiometric slabs in vacuum, at 0 K, with the film strained to the substrate. Indices are on the axes of each space group's standard setting. Each crystal was relaxed beforehand in r²SCAN+rVV10 in VASP. The learned potential PET-MAD ranked its faces and endings, and with D3 chose the arrangement, and but for magnetic metals and some other magnets set the film's thinning and inner displacements and each slab's far face, which DFT holds as they are. r²SCAN+rVV10 in our DFT code (PAW, 480 eV, dipole correction) relaxed up to 6 Å on each side of the interface, and the same atoms of each slab alone, for up to three pairs of endings. The values are those of the pair with the highest work of separation less the cost of its two cuts, which is the potential's less what the bare slabs gain in DFT.", "check_against_measurements": {"summary": "The works were compared with published values for 30 pairs. The 6 pairs of solid elements, whose values rest on estimated surface energies, were 0.27 J/m² off (root mean square), but the 24 of a metal on a carbide, nitride or boride, mostly measured as liquid drops and then raised by 28% (the median by which the solid metals' calculated surface energies exceed their liquids' measured surface tensions), were 1.3 J/m² too high on average, and their differences hardly beat predicting none (1.15 against 1.26 J/m²). The work functions of 41 faces, nearly all of elements, were 0.31 eV off, and 0.11 eV too low on average. Works between other compounds, and the distance, are unchecked. About a fifth of the library was added after this comparison: most of its magnets, ordered alloys and semimetals, every crystal of over 24 atoms, and those with Pr, Nd or a noble gas.", "properties": {"work of separation": {"bar": "missed, with an error in a change of 1.18 J/m², against a bar of 0.45 and 1.44 for predicting no change", "least_change_taken_as_resolved": "1.45 J/m²"}, "contact potential": {"bar": "missed, with an error in a change of 0.41 eV, against a bar of 0.30 and 0.82 for predicting no change", "least_change_taken_as_resolved": "0.45 eV"}}}, "warnings": ["Nothing tests how far the two crystals would react in time, or whether this interface could be grown. Other faces, endings or oxygen contents can give very different values."], "substrate": {"formula": "Pt", "space_group": "Fm-3m", "lattice_lengths_A": [3.935, 3.935, 3.935], "face": "(110)", "cells_in_the_ending": 1, "outer_planes_before_relaxing": "Pt, Pt at 1.4 Å, Pt at 2.8 Å", "bare_work_function_eV": 5.45}, "film": {"formula": "V3B4", "space_group": "Immm", "lattice_lengths_A": [2.967, 3.022, 13.148], "face": "(110)", "cells_in_the_ending": 1, "outer_planes_before_relaxing": "V₂B₂, VB₂ at 1.1 Å, V₂B₂ at 2.1 Å", "on_the_relaxed_bare_face": "each element's outermost atom lies at a depth of 0.0 Å for B and 0.1 Å for V", "note": "The lattice lengths are the unstrained crystal's, and the bare levels the strained film's.", "bare_work_function_eV": 4.84}, "fit": "2 cells of V₃B₄(110) on 5 of Pt(110), with [1-11] along [1-11], in 54.8 Å² and 115 atoms; the film is strained by +1.1% and −2.7% in the plane and +0.4% along its normal", "values": {"work_of_separation_J_per_m2": 4.68, "shortest_distance_across_A": 1.99, "contact_potential_eV": -0.61}, "standard_errors": {}, "definitions": {"work_of_separation_J_per_m2": "The energy to part the interface into two relaxed slabs, with the film still strained.", "shortest_distance_across_A": "The shortest distance between an atom of the substrate and one of the film.", "contact_potential_eV": "The film's work function less the substrate's, on the bare faces that join."}, "search": ["the learned potential PET-MAD, with D3's dispersion, relaxed 32 placings of 2 pairs of endings, and has a work of separation of 4.94 J/m² for this one", "V₃B₄ ends, before relaxing and in one cell of its face, in V₂B₂, VB₂ at 1.1 Å, V₂B₂ at 2.1 Å"], "other_endings": ["in the same DFT with V₃B₄ ending in VB₂, V₂B₂ at 1.1 Å, VB₂ at 2.1 Å, which ranks 0.61 J/m² behind: contact potential −0.79 eV and work of separation 4.06 J/m², with a bare work function of 4.65 eV for V₃B₄ and B–Pt nearest across (its joined cell's furthest atom, of Pt, moved 0.69 Å)"], "bonding": "shortest distance across 1.99 Å (B–Pt, the film's atom first); contacts within 1.17 times their covalent radii and 0.7 Å of both atoms' shortest: B–Pt 11.0 per nm² at 1.99–2.51 Å, V–Pt 12.8 per nm² at 2.37–3.21 Å", "structure": {"cell_A": [[-5.566, 3.935, 0.0], [-2.783, -7.871, 0.0], [0.0, 0.0, 35.84]], "symbols": "Pt Pt Pt Pt Pt Pt Pt Pt Pt Pt Pt Pt Pt Pt Pt Pt Pt Pt Pt Pt Pt Pt Pt Pt Pt Pt Pt Pt Pt Pt Pt Pt Pt Pt Pt Pt Pt Pt Pt Pt Pt Pt Pt Pt Pt V B B V V B B V B B V V B B V B B V V B B V B B V V B B V B B V V B B V B B V V B B V B B V V B B V B B V V B B V B B V V B B V B B V V B B", "substrate_atoms": 45, "positions_from_the_learned_potential_A": [[-5.55, -3.93, 6.78], [-4.17, -1.97, 7.95], [-2.78, -3.93, 9.45], [-4.17, -1.97, 10.84], [-5.57, -3.94, 12.2], [-4.18, -1.97, 13.62], [-5.56, -3.94, 15.08], [-4.17, -1.95, 16.45], [-5.52, -3.66, 18.1], [-5.55, 0.0, 6.78], [-4.17, 1.97, 7.95], [-2.78, 0.0, 9.45], [-4.17, 1.97, 10.84], [-5.57, -0.0, 12.2], [-4.17, 1.97, 13.63], [-5.57, 0.04, 14.99], [-4.16, 1.98, 16.45], [-5.58, 0.07, 17.76], [-2.77, -3.93, 6.78], [-1.38, -1.97, 7.95], [-5.56, 0.0, 9.45], [-1.39, -1.97, 10.84], [-2.78, -3.94, 12.2], [-1.4, -1.96, 13.61], [-2.79, -3.93, 14.99], [-1.42, -1.94, 16.49], [-2.92, -4.16, 17.66], [-2.77, 0.0, 6.78], [-4.17, -5.9, 7.95], [-8.34, -3.93, 9.45], [-4.17, -5.9, 10.84], [-2.78, -0.0, 12.2], [-4.19, -5.91, 13.61], [-2.81, -0.04, 15.04], [-4.27, -5.98, 16.37], [-2.83, 0.03, 17.87], [-8.34, -3.93, 6.78], [-6.95, -1.97, 7.95], [-5.56, -3.93, 9.45], [-6.95, -1.97, 10.84], [0.0, 0.0, 12.2], [-6.95, -1.97, 13.6], [-8.34, -3.94, 14.98], [-6.88, -1.92, 16.37], [-8.23, -3.84, 17.65], [-5.07, -2.96, 28.92], [-3.62, -1.31, 29.06], [-5.19, -0.8, 29.06], [-5.67, 2.68, 27.99], [-2.41, -2.76, 27.99], [-3.71, -4.54, 28.18], [-5.78, 0.51, 28.17], [-5.8, -5.01, 26.92], [-4.28, -3.33, 26.97], [-4.55, 1.14, 26.97], [-6.42, 0.63, 25.93], [-3.11, -4.81, 25.93], [-3.06, -2.63, 25.92], [-5.08, 2.39, 25.91], [-5.12, -3.1, 24.84], [-3.61, -1.39, 24.85], [-5.25, -0.87, 24.85], [-5.74, 2.55, 23.81], [-2.43, -2.89, 23.81], [-3.76, -4.65, 23.8], [-5.8, 0.38, 23.81], [-5.84, -5.11, 22.73], [-4.32, -3.41, 22.74], [-4.57, 1.05, 22.74], [-6.46, 0.53, 21.7], [-3.14, -4.89, 21.65], [-3.08, -2.71, 21.71], [-5.12, 2.3, 21.68], [-5.15, -3.18, 20.71], [-3.65, -1.48, 20.62], [-5.27, -0.99, 20.62], [-5.77, 2.42, 19.56], [-2.41, -2.92, 19.63], [-3.85, -4.65, 19.53], [-5.81, 0.31, 19.71], [-3.68, 0.98, 28.92], [-5.01, -5.24, 29.06], [-6.58, -4.73, 29.06], [-7.06, -1.26, 27.99], [-3.8, -6.7, 27.99], [-2.32, -0.61, 28.18], [-7.17, -3.42, 28.17], [-4.41, -1.08, 26.92], [-2.89, 0.61, 26.97], [-5.94, -2.8, 26.97], [-7.81, -3.31, 25.93], [-1.72, -0.88, 25.93], [-4.45, -6.57, 25.92], [-6.47, -1.54, 25.91], [-3.73, 0.84, 24.84], [-5.0, -5.32, 24.85], [-6.64, -4.81, 24.85], [-7.14, -1.39, 23.8], [-3.82, -6.82, 23.8], [-2.37, -0.71, 23.81], [-7.2, -3.56, 23.79], [-4.44, -1.18, 22.75], [-2.93, 0.54, 22.74], [-5.96, -2.89, 22.74], [-7.85, -3.39, 21.65], [-1.73, -0.95, 21.7], [-4.48, -6.64, 21.68], [-6.51, -1.64, 21.68], [-3.76, 0.75, 20.69], [-5.05, -5.4, 20.56], [-6.69, -4.93, 20.58], [-7.12, -1.49, 19.52], [-3.87, -6.87, 19.59], [-2.4, -0.76, 19.68], [-7.18, -3.65, 19.53]], "relaxed_positions_A": [[-5.55, -3.93, 6.78], [-4.17, -1.97, 7.95], [-2.78, -3.93, 9.45], [-4.17, -1.97, 10.84], [-5.57, -3.94, 12.2], [-4.2, -1.96, 13.62], [-5.58, -3.92, 15.06], [-4.22, -1.9, 16.42], [-5.57, -3.64, 18.02], [-5.55, 0.0, 6.78], [-4.17, 1.97, 7.95], [-2.78, 0.0, 9.45], [-4.17, 1.97, 10.84], [-5.57, 0.0, 12.2], [-4.17, 1.97, 13.61], [-5.61, 0.05, 14.97], [-4.19, 1.97, 16.42], [-5.67, 0.11, 17.74], [-2.77, -3.93, 6.78], [-1.38, -1.97, 7.95], [-5.56, 0.0, 9.45], [-1.39, -1.97, 10.84], [-2.78, -3.94, 12.2], [-1.41, -1.96, 13.6], [-2.83, -3.9, 14.99], [-1.47, -1.91, 16.45], [-2.95, -4.12, 17.66], [-2.77, 0.0, 6.78], [-4.17, -5.9, 7.95], [-8.34, -3.93, 9.45], [-4.17, -5.9, 10.84], [-2.78, 0.0, 12.2], [-4.19, -5.89, 13.6], [-2.82, -0.02, 15.01], [-4.28, -5.95, 16.35], [-2.84, 0.05, 17.86], [-8.34, -3.93, 6.78], [-6.95, -1.97, 7.95], [-5.56, -3.93, 9.45], [-6.95, -1.97, 10.84], [0.0, 0.0, 12.2], [-6.97, -1.96, 13.59], [-8.35, -3.94, 14.96], [-6.95, -1.9, 16.33], [-8.26, -3.86, 17.62], [-5.05, -2.98, 28.95], [-3.59, -1.33, 29.09], [-5.16, -0.82, 29.1], [-5.65, 2.65, 28.02], [-2.39, -2.78, 28.02], [-3.68, -4.56, 28.21], [-5.75, 0.49, 28.2], [-5.78, -5.04, 26.96], [-4.26, -3.35, 27.0], [-4.52, 1.11, 27.0], [-6.4, 0.61, 25.96], [-3.08, -4.84, 25.96], [-3.03, -2.66, 25.95], [-5.06, 2.37, 25.94], [-5.1, -3.12, 24.88], [-3.58, -1.41, 24.89], [-5.22, -0.9, 24.88], [-5.71, 2.53, 23.83], [-2.41, -2.91, 23.84], [-3.74, -4.68, 23.82], [-5.77, 0.36, 23.83], [-5.81, -5.13, 22.75], [-4.29, -3.43, 22.76], [-4.54, 1.03, 22.77], [-6.43, 0.51, 21.73], [-3.11, -4.91, 21.67], [-3.06, -2.73, 21.73], [-5.09, 2.29, 21.7], [-5.12, -3.2, 20.71], [-3.62, -1.51, 20.62], [-5.23, -1.02, 20.62], [-5.73, 2.4, 19.56], [-2.36, -2.93, 19.63], [-3.83, -4.65, 19.53], [-5.76, 0.29, 19.72], [-3.66, 0.95, 28.95], [-4.99, -5.27, 29.09], [-6.56, -4.75, 29.1], [-7.04, -1.28, 28.02], [-3.78, -6.72, 28.02], [-2.29, -0.63, 28.21], [-7.14, -3.44, 28.2], [-4.39, -1.1, 26.96], [-2.87, 0.59, 27.0], [-5.91, -2.82, 27.0], [-7.79, -3.33, 25.96], [-1.69, -0.9, 25.96], [-4.43, -6.59, 25.95], [-6.45, -1.57, 25.94], [-3.71, 0.81, 24.88], [-4.97, -5.35, 24.89], [-6.61, -4.83, 24.88], [-7.11, -1.41, 23.83], [-3.8, -6.84, 23.82], [-2.35, -0.73, 23.83], [-7.17, -3.58, 23.82], [-4.42, -1.2, 22.77], [-2.9, 0.52, 22.76], [-5.94, -2.91, 22.76], [-7.82, -3.41, 21.66], [-1.71, -0.97, 21.72], [-4.45, -6.65, 21.69], [-6.48, -1.66, 21.69], [-3.73, 0.73, 20.69], [-5.03, -5.42, 20.55], [-6.65, -4.94, 20.59], [-7.07, -1.51, 19.51], [-3.83, -6.89, 19.59], [-2.38, -0.77, 19.67], [-7.14, -3.67, 19.53]], "largest_force_eV_per_A": 0.047}, "run_times": ["structure search with the learned potential PET-MAD and D3 (115 atoms): 201 s on 16 vCPUs (AMD EPYC).", "r²SCAN+rVV10 relaxation of a slab in our DFT code, 5 runs (45 to 115 atoms): 66 to 554 s each on 16 vCPUs (AMD EPYC, Intel Xeon).", "r²SCAN+rVV10 single point of a slab in our DFT code, 5 runs (45 to 115 atoms): 48 to 281 s each on 16 vCPUs (Intel Xeon)."]}